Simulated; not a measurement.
{"formula": "MgCoRuGe", "space_group": "F-43m", "property": "Mössbauer parameters", "of": {"nucleus": "99Ru"}, "method": {"name": "r²SCAN", "program": "dft", "known_error": "In our tests its isomer shifts missed 11 measured ones by 0.06 mm/s on average, of a range of 1.9."}, "notes": ["The parameters are for atoms at rest. Velocities are for the γ ray of 89.4 keV. The coupling is eQVzz, for the excited level's tabulated quadrupole moment Q of +231 mb (Stone, IAEA, INDC(NDS)-0833, 2021).", "The hyperfine field rests on the calculated magnetic order, leaves out its orbital and dipolar parts, which can be as large, and isn't given as a value. In our tests on two oxides, with parallel spins, it was 0.9 and 2.9 times the measured one.", "The isomer shift is against Ru metal, from the density at the nucleus by a straight line that is fitted to the measured shifts of 11 sites. Four of those are complex ions, which we calculated in salts of our own choice. We haven't compared this nucleus's calculated couplings with measured ones.", "The gradients are those of the magnetic state, whose order, uneven filling of the orbitals or slight distortion can give a site a gradient or an asymmetry that the structure's symmetry forbids.", "The remaining notes are on the crystal's structure and ground state.", "r²SCAN puts the magnetic metals Cr, Fe and Co too low in energy beside many of their compounds, so one that has been made can seem unstable, most of all where that element is among its competing phases."], "caution": "The crystal's structure or ground state is in some doubt; see the notes after the results.", "structure": {"cell": {"a": 5.942}, "sites": [["Mg", "4a", 0, 0, 0], ["Co", "4c", 0.25, 0.25, 0.25], ["Ru", "4d", 0.75, 0.75, 0.75], ["Ge", "4b", 0.5, 0.5, 0.5]], "relaxed_in": "r²SCAN", "starting_structure": "a calculated one from the Open Quantum Materials Database"}, "values": {"sites": {"Ru": {"isomer_shift_mm_per_s": -0.49, "quadrupole_coupling_mm_per_s": -0.02, "Vzz_1e21_V_per_m2": -0.27, "asymmetry": 0, "Vzz_axis": "along ⟨111⟩ (along its bonds to Ge and Mg)", "contact_hyperfine_field_T": null}}}, "ground_state": {"method": "r²SCAN", "program": "dft", "energy_above_hull_meV_per_atom": 166, "magnetic_order": "antiferromagnetic"}, "notes_on_the_results": {"notes": ["At Ru the calculation gives a contact hyperfine field of size 1.2 T.", "By Löwdin's projections, Ru's d orbitals hold 7.86 electrons, and dxy + dx²−y² − (dxz + dyz)/2 − dz² is 0.00, with z along the axis of Vzz. These counts move charge from anions to cations, so they compare only between sites with like neighbours, and to about 0.03 electron. A positive imbalance makes Vzz more positive, but uneven p orbitals, which aren't counted, often outweigh it.", "The structure's symmetry would allow no gradient at Ru, but the magnetic order, or a distortion too slight to be shown, breaks that symmetry.", "The remaining notes are on the crystal's structure and ground state.", "Only some starts reach its moments, and DFT often gives such a metal moments that the real one lacks, so this one's may not be real."]}, "run_times": {"this_property": ["r²SCAN single point with electric field gradients, 4 runs (8 atoms, spin-polarised): from 43 s (2,048 k-points) to 96 s (4,000 k-points) on 16 vCPUs, summing to 4.4 min.", "r²SCAN single point, 2 runs (8 atoms, 864 k-points, spin-polarised): 70 s to 1.9 min each on 4 vCPUs.", "Together these used 82 vCPU-minutes."]}}